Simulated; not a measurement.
{"formula": "CuP2TeO8", "space_group": "P2_1/m", "property": "Bader charges", "method": {"name": "r²SCAN+U (U = 3 eV on Cu), with Bader's analysis of the density", "program": "our DFT code", "known_error": "In our tests on over 100 crystals, our DFT code's and VASP's mean charges of an element differed by 0.01 e in the median, and by about 0.3 e at most, in perchlorates, where our DFT code's match a calculation with all the electrons."}, "notes": ["Sites are numbered by element in the order of the structure's list, and are given only where an element's atoms differ by 0.05 e or more.", "A Bader charge is not an oxidation state: in a salt it's usually smaller, and in an alloy it also counts how the atoms share the space.", "Our own script averages the atoms' charges, and gives any maximum of the density on a bond between two like atoms of a non-metal or metalloid to those atoms.", "The values leave out spin–orbit coupling.", "The remaining notes are on the crystal's structure and ground state.", "In our tests on ten oxides and oxychlorides of divalent Cu, the gap in r²SCAN with a U missed measured ones by 0.4 eV on average, and was from 1.0 too narrow to 0.4 too wide.", "r²SCAN+U can choose the wrong magnetic order, or give one to a crystal that really has none."], "caution": "The crystal's structure or ground state is in some doubt; see the notes after the results.", "structure": {"cell": {"a": 4.942, "b": 6.392, "c": 9.805, "beta": 102.4}, "sites": [["Cu", "2e", 0.2133, 0.25, 0.1966], ["P", "2e", 0.7402, 0.25, 0.4022], ["P", "2e", 0.8562, 0.25, 0.884], ["Te", "2e", 0.2651, 0.25, 0.6702], ["O", "2e", 0.1552, 0.25, 0.8441], ["O", "2e", 0.4283, 0.25, 0.3869], ["O", "2e", 0.8658, 0.25, 0.5616], ["O", "2e", 0.9181, 0.25, 0.0407], ["O", "4f", 0.3094, 0.5586, 0.1826], ["O", "4f", 0.1517, 0.5631, 0.6689]], "relaxed_in": "r²SCAN+U (U = 3 eV on Cu)", "starting_structure": "a calculated one from the Materials Project"}, "values": {"mean_charges_e": {"Cu": 1.35, "P": 3.88, "Te": 2.59, "O": -1.46}, "charges_of_unlike_sites_e": {"O1": -1.39, "O2": -1.48, "O3": -1.46, "O4": -1.47, "O5": -1.47, "O6": -1.47}, "mean_basin_volumes_Å3": {"Cu": 11.2, "P": 2.8, "Te": 15.2, "O": 14.7}}, "ground_state": {"method": "r²SCAN+U", "program": "our DFT code", "energy_above_hull_meV_per_atom": 24, "magnetic_order": "antiferromagnetic"}, "notes_on_the_results": {"notes": ["The remaining notes are on the crystal's structure and ground state.", "The crystal's relaxation moved far from the starting structure."]}, "run_times": {"this_property": ["Our DFT code, r²SCAN+U single point with Bader charges (48 atoms, 72 k-points, spin-polarised): 2.1 min on 16 vCPUs (AMD EPYC)."]}}